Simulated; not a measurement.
{"formula": "TaRuRhZn", "space_group": "F-43m", "property": "surface energy and work function", "of": {"face": "(1 1 1)", "terminations": ["Ru, with Ta at 0.89 Å beneath it as cut", "Zn, with Rh at 0.89 Å beneath it as cut"]}, "method": {"name": "r²SCAN on a slab", "program": "dft", "known_error": "In our r²SCAN tests, work functions were 0.2 eV too low on average and up to 0.7 (37 faces of 16 crystals), and five elements' mean surface energies within 21% of measurement; compounds' are untested."}, "notes": ["The surface stress is rough: in our test on one face of a metal, it went from 0.8 to 1.9 N/m with the mesh and the thickness.", "The cut breaks 18.4 Ru–Rh (3.07 Å), 18.4 Ru–Zn (2.66 Å), 18.4 Ta–Zn (3.07 Å), 6.1 Rh–Zn (2.66 Å), 6.1 Ta–Rh (2.66 Å) and 6.1 Ta–Ru (2.66 Å) bonds per nm², for the two new faces together.", "The slab's two sides differ, so its energy and stress are their means, and any pair of numbers is in the order of the terminations.", "The slab is bare and stoichiometric. A learned potential (PET-OMat) chose its cut and starting positions, from which r²SCAN relaxed it, with its middle held. A reconstruction may have been missed, and no other thickness was tried.", "The values leave out spin–orbit coupling."], "values": {"mean_surface_energy_J_per_m2": 2.98, "work_function_eV": [4.28, 4.69], "mean_tensile_surface_stress_averaged_over_directions_N_per_m": 2.4, "outer_atoms_move_out_from_slab_middle_A": [{"Ru": -0.08}, {"Zn": -0.11}]}, "structure": {"cell": {"a": 6.139}, "sites": [["Ta", "4a", 0, 0, 0], ["Ru", "4c", 0.25, 0.25, 0.25], ["Rh", "4d", 0.75, 0.75, 0.75], ["Zn", "4b", 0.5, 0.5, 0.5]], "relaxed_in": "r²SCAN", "starting_structure": "a calculated one from the Alexandria database", "slab": {"atoms": 16, "thickness_A": 14.2, "surface_cell": {"a": 4.34, "b": 4.34, "gamma": 120.0}}}, "ground_state": {"method": "r²SCAN", "program": "dft", "energy_above_hull_meV_per_atom": 0, "magnetic_order": "none"}, "notes_on_the_results": {"notes": ["Another cut of this face gives 2.95 J/m², as the mean of its two sides."]}, "run_times": {"this_property": ["The learned potential PET-OMat, first guess at the structure, which DFT may not use (4 atoms): 8 s on 4 vCPUs (AMD EPYC).", "The learned potential PET-OMat, screening and relaxations of candidate slabs, 3 runs (at most 112 atoms): from 26 s (1 face) to 70 s (8 faces) on 16 vCPUs (AMD EPYC), summing to 2.0 min.", "r²SCAN relaxation in a fixed cell, 6 runs (cell with vacuum): from 13 s (16 atoms, 81 k-points, 5 steps) to 78 s (40 atoms, 36 k-points, 5 steps) on 16 vCPUs, summing to 4.2 min.", "r²SCAN single point, 4 runs (cell with vacuum): from 37 s (20 atoms, 169 k-points) to 67 s (40 atoms, 81 k-points) on 16 vCPUs (AMD EPYC), summing to 3.6 min.", "r²SCAN single point, 6 runs: from 39 s (16 atoms, 169 k-points, cell with vacuum) to 82 s (4 atoms, 3,510 k-points) on 4 vCPUs (AMD EPYC), summing to 5.3 min.", "Together these used 3.0 vCPU-hours.", "These runs were for 6 cuts of its faces together."]}}